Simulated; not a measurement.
{"formula": "Sc2MnPtC", "space_group": "P4/mmm", "property": "orbital make-up of the electronic states", "method": {"name": "r²SCAN, with Löwdin's projections of the states", "program": "our DFT code", "known_error": "In our tests on 61 crystals, our DFT code and VASP agreed within 0.05 eV on a centre and 1 point on a share nine times in ten, but another choice of orbitals often changes a share by 10 to 60% of itself, and typically moves a centre by 0.1 eV, or by 0.3 for an early metal's d and 0.7 for a metal's p."}, "notes": ["Our DFT code projects the states on free atoms' orbitals, made orthogonal by Löwdin's method, and our own script averages over energy, so counts and shares are approximate.", "A shell's centre is the mean energy of the middle 80% of its filled states, over all its element's atoms, and its marks are the means around their 10% and 90% points. Its count includes its share of the bonds, so a formally empty shell has one too.", "Energies are from the Fermi level, and states are counted down to −12 eV, or −17 for Sc 3d and C 2p. A shell may have gaps between its marks, so its centre is a mean and needn't be a level. Weight in a distant band can pull a mark far out, and the centre too.", "Densities of states are of both spins, and are converged to about 5%, except beside narrow peaks and in dips. Those at the Fermi level are averaged over about 0.1 eV, so beside a steep edge they take in its tail.", "The rest of the states lies in shells that aren't named, such as most elements' outer s, or in no orbital, as between the atoms. Most metals' empty p shells aren't projected on, so their neighbours' counts and shares take in part of that weight.", "The d shell of Sc is wide enough to take in part of the neighbours' states, so its weight in the filled states and at the Fermi level can be too high.", "These states are calculated without spin–orbit coupling, which would split Pt 5d.", "The remaining notes are on the crystal's structure and ground state.", "r²SCAN can give a metal moments that are too large, or that the real one lacks, and can choose the wrong order."], "values": {"filled_shells": {"Sc 3d": {"electrons_per_atom": 1.8, "centre_eV": -2.53, "lower_mark_eV": -6.1, "upper_mark_eV": -0.3}, "Mn 3d": {"electrons_per_atom": 5.5, "centre_eV": -3.03, "lower_mark_eV": -4.7, "upper_mark_eV": -1.1}, "Pt 5d": {"electrons_per_atom": 9.1, "centre_eV": -3.22, "lower_mark_eV": -4.0, "upper_mark_eV": -2.2}, "C 2p": {"electrons_per_atom": 3.6, "centre_eV": -3.16, "lower_mark_eV": -5.3, "upper_mark_eV": -1.1}}, "states_at_the_fermi_level_per_eV_per_atom": 0.33, "mean_states_per_eV_per_atom_in_ranges_from_the_fermi_level": {"−1.5 to 0 eV": 0.5, "−0.3 to 0 eV": 0.47, "0 to 0.3 eV": 0.3, "0 to 1.5 eV": 0.63}, "shares_at_the_fermi_level_percent": {"Sc 3d": 43, "Mn 3d": 15, "Pt 5d": 10, "C 2p": 5, "the rest": 27}, "states_at_the_fermi_level_per_eV_per_atom_of_its_element": {"Sc 3d": 0.36, "Mn 3d": 0.25, "Pt 5d": 0.16, "C 2p": 0.078}}, "structure": {"cell": {"a": 4.48, "c": 3.841}, "sites": [["Sc", "2e", 0, 0.5, 0.5], ["Mn", "1a", 0, 0, 0], ["Pt", "1c", 0.5, 0.5, 0], ["C", "1b", 0, 0, 0.5]], "relaxed_in": "r²SCAN", "starting_structure": "a calculated one from the Alexandria database"}, "ground_state": {"method": "r²SCAN", "program": "our DFT code", "energy_above_hull_meV_per_atom": 0, "magnetic_order": "antiferromagnetic"}, "notes_on_the_results": {"notes": ["Within 1.5 eV of the Fermi level the density of states, per eV and atom and averaged over about 0.1 eV, is highest (1.03) at +1.00 eV. Within 1.5 eV of the Fermi level it is lowest (0.30) at +0.25 eV."]}, "run_times": {"this_property": ["Our DFT code, r²SCAN single point with density of states (10 atoms, 288 k-points, 1,815-point k-mesh for the density of states, spin-polarised): 38 s on 16 vCPUs (AMD EPYC)."]}}